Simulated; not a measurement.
{"formula": "BeSiN2", "space_group": "Pna2_1", "property": "a first look at the mean thermal expansion and, from orthorhombic up, each axis's", "method": {"name": "quasi-harmonic phonons in a learned potential, starting from the crystal as relaxed in r²SCAN", "program": "the learned potential PET-MAD", "settings": {"potential": "PET-MAD"}, "run_in": "PET-MAD", "by_quantity": ["bulk modulus: PET-MAD, Reuss's bound at 300 K, on a structure that the potential relaxed and DFT didn't", "Grüneisen parameter: PET-MAD, quasi-harmonic to first order, on a structure that the potential relaxed and DFT didn't, at 300 K", "heat capacity: PET-MAD, quasi-harmonic to first order, at constant pressure, on a structure that the potential relaxed and DFT didn't, at 300 K", "linear thermal expansion: PET-MAD, quasi-harmonic to first order, on a structure that the potential relaxed and DFT didn't, at 300 K; a mean over directions", "mean linear thermal expansion: PET-MAD, quasi-harmonic to first order, on a structure that the potential relaxed and DFT didn't; a mean over directions"], "in_general": "The potential, not DFT, relaxes the crystal, whose phonons are calculated with it pulled and pushed. Grüneisen's relation gives the expansion, at the volume of 0 K. A potential's phonons can change erratically with strain. Which axis expands most is often wrong. The potential gives the forces and stresses. Our own scripts relax the crystal and take its compliance and force constants by finite differences, phonopy interpolates those, and the scripts sum over the modes.", "caveats": ["This first-order formula was chosen here over the full quasi-harmonic one because it matched measured expansions better, and this crystal may have been among those compared."]}, "caution": "Some of these results are doubtful; see the notes after them.", "values": {"mean_linear_thermal_expansion_at_300_K_by_a_learned_potential_in_10⁻⁶/K": 3.9, "mean_linear_thermal_expansion_from_300_to_1000_K_by_a_learned_potential_in_10⁻⁶/K": 6.6, "mean_Grüneisen_parameter_at_300_K_by_a_learned_potential": 1.01, "thermal_pressure_coefficient_at_300_K_by_a_learned_potential_in_MPa/K": 2.57, "Reuss_bulk_modulus_at_300_K_by_a_learned_potential_in_GPa": "217.3 (and 227.0 at 0 K without vibrations)", "heat_capacity_at_constant_pressure_at_300_K_by_a_learned_potential_in_J/(K·mol_of_atoms)": 12.9, "thermal_expansion_along_a_at_300_K_by_a_learned_potential_in_10⁻⁶/K": 3.6, "thermal_expansion_along_b_at_300_K_by_a_learned_potential_in_10⁻⁶/K": 4.2, "thermal_expansion_along_c_at_300_K_by_a_learned_potential_in_10⁻⁶/K": 4.0}, "structure": {"cell": {"a": 4.971, "b": 5.741, "c": 4.673}, "sites": [["Be", "4a", 0.083, 0.1253, 0], ["Si", "4a", 0.0851, 0.6251, -0.0003], ["N", "4a", 0.0847, 0.1281, 0.3795], ["N", "4a", 0.0791, 0.6221, 0.374]], "relaxed_in": "r²SCAN", "starting_structure": "a measured one from the Crystallography Open Database"}, "notes_on_the_results": {"notes": ["Thermal expansion, quasi-harmonic to first order, in the learned potential PET-MAD, which learned r²SCAN. The potential itself relaxed the crystal, to 8.31 Å³ per atom, and every value here is for that structure, which DFT didn't relax. The phonons are on a dense mesh, with the crystal pulled and pushed a little. The axes are those of its cell in Pna2_1, with a = 4.96, b = 5.74 and c = 4.67 Å. The values along them are very unsure: the length of our pulls alone can part two equivalent directions by 10 × 10⁻⁶/K, as it did when hcp Zr was treated as orthorhombic. It leaves out electrons, spins, defects, melting and other changes of phase, and any anharmonicity beyond the modes' shift with strain.", "At 300 K the mean linear coefficient is 3.9 × 10⁻⁶/K: 3.6 along a, 4.2 along b and 4.0 along c. The mean coefficient is 0.2 at 100 K, 2.0 at 200 K, 5.3 at 400 K, 6.2 at 500 K, 7.2 at 700 K, 7.8 at 1000 K and 8.0 at 1300 K, and averages 6.6 from 300 to 1000 K. The modes and the stiffness are kept as at 0 K, so a real crystal's coefficient usually rises further when hot.", "At 300 K the coefficient is the mean Grüneisen parameter, 1.01, times the heat capacity, 2.54 J/(K cm³), over three times the bulk modulus, 218.2 GPa by Reuss's bound, all at the volume that zero-point motion gives at 0 K. The first two multiply to the thermal pressure coefficient, by which the pressure rises at fixed volume: 2.57 MPa/K.", "The lowest third of the modes, at 375 cm⁻¹ on average and with 42% of their kinetic energy on Si, have a Grüneisen parameter of 0.56, and add 1.1 × 10⁻⁶/K to the mean coefficient. For the middle third (628 cm⁻¹, 46% on Be) those are 1.63 and 2.0, and for the highest (864 cm⁻¹, 69% on N) 1.16 and 0.8.", "If the cell were held, the thermal pressure would grow by 2.51 along a, 2.60 along b and 2.60 along c, in MPa/K. The compliances that turn that into strain, at the volume of 0 K, are S₁₁ = 2.15, S₂₂ = 2.34, S₃₃ = 2.00, S₁₂ = −0.49, S₁₃ = −0.21 and S₂₃ = −0.25 per TPa.", "Zero-point motion changes the static crystal's volume by +1.20%, and warming to 300 K by a further +0.12%. That takes the bulk modulus from the static crystal's 227.0 GPa to 217.3. The heat capacity at 300 K is 12.8 J/(K·mol of atoms) at constant volume, and 12.9 at constant pressure."], "on_the_method": {"caveats": ["The phonons are on a dense mesh, with the crystal pulled and pushed a little. The axes are those of its cell in Pna2_1, with a = 4.96, b = 5.74 and c = 4.67 Å. The values along them are very unsure: the length of our pulls alone can part two equivalent directions by 10 × 10⁻⁶/K, as it did when hcp Zr was treated as orthorhombic. It leaves out electrons, spins, defects, melting and other changes of phase, and any anharmonicity beyond the modes' shift with strain."]}}, "run_times": {"this_calculation": ["The learned potential PET-MAD, relaxation (16 atoms): 18 s on 4 vCPUs (AMD EPYC).", "The learned potential PET-MAD, relaxation, and quasi-harmonic phonons in supercells (16-atom unit cell): 5.5 min on 4 vCPUs (AMD EPYC).", "Together these used 23 vCPU-minutes."]}}